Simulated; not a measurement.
{"formula": "WS2", "space_group": "R3m", "property": "point defect", "of": {"defect": "Ta on W's site"}, "method": {"name": "DD-RSH-CAM supercell at one k-point, with the atoms held where r²SCAN+rVV10 left them after a search in PBEsol, and corrected for its size", "program": "VASP 6.6.1, with our DFT code for the band gap and the permittivities, and pydefect 0.10.1 for the correction", "known_error": "Four deep acceptors' levels were 0.4 to 1.2 eV deeper than measured."}, "notes": ["Charges from +1 to −1 were calculated, in a supercell of 48 atoms whose images lie 9.6 Å apart. There, at one mean-value k-point, away from Γ, VASP relaxed eight defect structures with PBEsol, and then, with r²SCAN+rVV10, the best at each charge that the defect held. A relaxation stops, often at its first step in the second functional, once it is predicted to gain under 4 meV more in the first or 8 meV in the second, and that gain is counted. One that runs out of steps may have up to 50 meV left. The size correction (after Kumagai and Oba) uses a static permittivity of 5.5 to 13.4 by axis.", "Where Ta has a partly filled d or f shell, its levels are less sure, since its structures and spins are r²SCAN's, and a hybrid too can misplace such a shell.", "Only the nearest neighbours are listed, so longer bonds may be left out.", "A shallow level's depth isn't the hybrid's own, since the model takes its mass and permittivity from the study in r²SCAN.", "The remaining notes are on the crystal's structure and ground state.", "The gap in r²SCAN+rVV10 is typically 20 to 30% too narrow, by our tests.", "With spin–orbit coupling a gap in r²SCAN+rVV10 is usually too narrow, so it needn't be nearer the real one than the gap without."], "values": {"host_band_gap_eV": 1.63, "stable_charges": [0, -1], "transition_levels": [{"charges": "0/-1", "above_valence_band_eV": 0.09, "below_conduction_band_eV": 1.54, "kind": "shallow acceptor"}]}, "structure": {"cell": {"a": 3.172, "c": 18.714}, "sites": [["W", "3a", 0, 0, 0], ["S", "3a", 0, 0, 0.2499], ["S", "3a", 0, 0, 0.4168]], "relaxed_in": "r²SCAN+rVV10", "starting_structure": "a measured one from the Crystallography Open Database"}, "ground_state": {"method": "r²SCAN+rVV10", "program": "our DFT code", "energy_above_hull_meV_per_atom": 0, "magnetic_order": "none"}, "notes_on_the_results": {"notes": ["VASP then ran DD-RSH-CAM on two of the defect's structures and on the perfect cell, with the atoms held. Those are the states that were stable in r²SCAN or might become so, and the hybrid hasn't tested any other charge. The valence-band top is the perfect cell's highest level, moved by r²SCAN's step from its k-point to the true top, and the gap of 1.6 eV is DD-RSH-CAM's by our DFT code. These values leave out spin–orbit coupling, which narrows the ground state's gap by 0.13 eV. DD-RSH-CAM's share of exact exchange falls from 100% at short range to 9% at long range, which is the inverse of the crystal's electronic permittivity, and is half way between at 0.3 Å. Where a band edge is made of d levels whose shell isn't full, DD-RSH-CAM's gap can be far too wide: by 1 to 3 eV in the monoxides from MnO to NiO (Liu et al., 2020, J. Phys.: Condens. Matter 32, 015502). In our tests it is 0.7 eV too wide in TiO₂, whose shell is empty, and in LiCoO₂, whose cobalt has no moment, it is 6.5 eV where HSE06 gives 4.2.", "As the Fermi level rises through the gap, the defect's charge goes from 0 to −1. (0/−1) is shallow: no deeper state of its hole was found, and a hydrogen-like model with a calculated band mass of 0.67 free-electron masses binds it by roughly 0.092 eV. No positive state was found to be stable in the gap.", "Counting from the valence-band top, the study from r²SCAN+rVV10's energies, in HSE06's gap of 1.6 eV, has (0/−1) shallow, about 0.092 eV from the valence-band top by a hydrogen-like model.", "At a charge of −1, it has 6 S at 2.44 Å, where W had 6 S at 2.41 Å."]}, "run_times": {"this_property": ["Our DFT code, r²SCAN DFPT permittivity and Born charges with their ground state (3 atoms, 338 k-points, further k-points of its own for the field's response): 15 s on 4 vCPUs (AMD EPYC).", "Our DFT code, RPA@r²SCAN dielectric matrix at one q-point with its ground state (3 atoms, 16 k-points, 488 empty bands, 150 eV screening cutoff): 4 s on 4 vCPUs (AMD EPYC).", "Our DFT code, DD-RSH-CAM single point (3 atoms, 432 k-points): 16 s on 16 vCPUs (Intel Xeon).", "Our DFT code, DD-RSH-CAM's screened stand-in single point with band energies (3 atoms, 432 k-points, bands at 2 k-points): 18 s on 16 vCPUs (AMD EPYC).", "Our DFT code, r²SCAN single point, 2 runs (3 atoms): 2 s (196 k-points) and 3 s (722 k-points) on 4 vCPUs (AMD EPYC).", "Our DFT code, r²SCAN single point with band energies, 3 runs (3 atoms): from 3 s (196 k-points, bands at 37 k-points) to 4 s (196 k-points, bands at 151 k-points) on 4 vCPUs (AMD EPYC), summing to 10 s.", "Our DFT code, HSE06 single point with band energies (3 atoms, 432 k-points, bands at 2 k-points): 15 s on 16 vCPUs (AMD EPYC).", "Our DFT code, r²SCAN DFPT Γ-point phonons, permittivity and Born charges with their ground state (3 atoms, 338 k-points, further k-points of its own for the field's response): 11 s on 4 vCPUs (AMD EPYC).", "pydefect, finite-size charge corrections, 9 runs: 1 to 2 s each on 4 vCPUs (AMD EPYC), summing to 16 s.", "Its runs, timed or not, include those on the perfect crystal, and the semilocal search for the defect's structures."]}}